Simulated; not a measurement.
{"formula": "Cs2KErF6", "space_group": "I4/m", "property": "effective masses", "method": {"name": "r²SCAN without spin–orbit coupling or phonons, as the bare bands' conductivity masses, averaged over each edge's carriers at 300 K", "program": "Our DFT code and BoltzTraP2 26.3.1"}, "notes": ["A carrier's mass is the harmonic mean over directions.", "The distance to the next band is the least at one k-point, among the states within 0.1 eV of the edge.", "Real 4f levels, which are left out, can lie within the gap, and then take the place of a band edge.", "Coordinates of k are in the reciprocal axes of the conventional cell.", "The remaining notes are on the crystal's structure and ground state.", "Er is calculated as trivalent, with its 4f electrons held in the core, so their moment and levels are left out. Its PAW file is pslibrary's, regenerated with an added f projector that was set by agreement with VASP.", "The gap in r²SCAN is usually too narrow, but the 4f levels that are left out, above all Pr's and Tb's, can really lie inside a wide gap, and make the real one narrower still."], "caution": "Some of these results are doubtful; see the notes after them.", "values": {"electron_mass_mₑ": 0.48, "electron_masses_by_direction_mₑ": {"in the ab plane": 0.47, "along c": 0.5}, "electron_density_of_states_mass_mₑ": 0.48, "effective_density_of_conduction_states_at_300_K_per_cm3": 8.3e+18, "conduction_bottom_at": "Γ", "distance_to_the_next_conduction_band_eV": 1.07, "hole_mass_mₑ": 23, "hole_masses_by_direction_mₑ": {"in the ab plane": 21, "along c": 28}, "hole_density_of_states_mass_mₑ": 26, "effective_density_of_valence_states_at_300_K_per_cm3": 3.3e+21, "valence_top_at": "zone-boundary point k = (0, 0, 1)", "distance_to_the_next_valence_band_eV": 0.0}, "structure": {"cell": {"a": 6.617, "c": 9.44}, "sites": [["Cs", "4d", 0, 0.5, 0.25], ["K", "2a", 0, 0, 0], ["Er", "2b", 0, 0, 0.5], ["F", "4e", 0, 0, 0.2729], ["F", "8h", 0.2426, 0.3036, 0]], "relaxed_in": "r²SCAN", "starting_structure": "a calculated one from the Open Quantum Materials Database"}, "ground_state": {"method": "r²SCAN", "program": "our DFT code", "energy_above_hull_meV_per_atom": 0, "magnetic_order_without_4f_moments": "none"}, "notes_on_the_results": {"notes": ["The remaining notes are on the crystal's structure and ground state.", "The crystal's relaxation began in space group P-1 with 10 atoms in the primitive cell, and ended within 0.03 Å of the higher symmetry of space group I4/m."], "on_the_method": {"known_error": "We have no test on bands as narrow as its holes', whose masses depend strongly on the functional, and whose real carriers often hop as small polarons."}}, "run_times": {"this_property": ["Our DFT code, r²SCAN single point with band energies, 5 runs (10 atoms, 48 k-points): from 9 s (bands at 172 k-points) to 18 s (bands at 262 k-points) on 16 vCPUs (Intel Xeon), summing to 74 s.", "Our DFT code, r²SCAN single point with band energies (10 atoms, 48 k-points, bands at 1 k-point): 8 s on 4 vCPUs (Intel Xeon).", "BoltzTraP2, band interpolation and Boltzmann transport (10 atoms, 13 bands, 698 irreducible k-points): 21 s on 4 vCPUs (AMD EPYC).", "Together these used 22 vCPU-minutes."]}}